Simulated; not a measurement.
{"formula": "La2PdS3", "space_group": "C2/c", "property": "relaxed structure and formation energy", "method": {"name": "r²SCAN+rVV10", "program": "dft", "known_error": "On compounds with a large volume per atom in our tests, it missed measured formation enthalpies by 0.06 eV per atom and volumes by 1.7% on average. Its competing phases and elements may have used any of our builds. Put on one zero, their energies agreed within 0.13 meV per atom in nine of ten, but about one magnetic run in fifty ended in another state."}, "notes": ["A learned potential took the relaxation's first steps, and DFT finished it. No distortion of lower symmetry was looked for, except any that an order of spins or orbitals brings, so the crystal may be unstable against one.", "The hull is built from a list of measured and predicted phases of these elements, in the same method. Most of those were relaxed by a learned potential and then loosely by DFT, which in a few left the potential's cell as it was.", "In our tests the cohesive energies of 22 transition metals missed by 0.4 eV per atom on average, and a compound carries its elements' errors in proportion.", "A label such as S1 counts that element's sites, in the structure's order.", "Our list of phases has no other structure of this formula, so none was compared.", "The gap in r²SCAN+rVV10 is typically 20 to 30% too narrow, by our tests."], "caution": "Some of these results are doubtful; see the notes after them.", "values": {"formation_energy_eV_per_atom": -2.023, "energy_above_hull_meV_per_atom": 92, "cohesive_energy_eV_per_atom": 5.71, "band_gap_eV": 1.28, "gap_is_direct": false, "least_direct_gap_eV": 1.34, "density_g_per_cm3": 5.29, "volume_Å3_per_atom": 25.12, "magnetic_order": "none", "dimensions_of_bonding": 3, "is_polar": false, "nearest_neighbours_Å": {"Pd–S": 2.33, "La–S": 2.87}, "neighbours": {"La": "6 S at 2.87 to 2.94 Å and 2 Pd at 3.16 and 3.44 Å [distorted LaS₆ trigonal prism]", "Pd": "3 S (2 at 2.33 and 1 at 3.14 Å, the nearest two 175° apart) and 4 La (2 at 3.16 and 2 at 3.44 Å)", "S1": "4 La (2 at 2.87 and 2 at 2.88 Å) and 1 Pd at 3.14 Å", "S2": "1 Pd at 2.33 Å and 4 La at 2.90 to 2.94 Å"}, "shortest_distances_of_other_pairs_Å": {"Pd–Pd": 3.63}, "lowest_mixture_of_other_formulas": [{"formula": "La2S3", "space_group": "Pnma", "share_of_atoms": 0.833, "formation_energy_eV_per_atom": -2.538, "structure_is_from": "the Materials Project"}, {"formula": "Pd", "share_of_atoms": 0.167}], "energy_above_that_mixture_meV_per_atom": 92}, "structure": {"cell": {"a": 12.976, "b": 7.177, "c": 7.251, "beta": 116.77}, "sites": [["La", "8f", 0.1434, 0.1957, 0.1595], ["Pd", "4e", 0, 0.507, 0.25], ["S", "4e", 0, 0.9447, 0.25], ["S", "8f", 0.1988, 0.4939, 0.4598]], "relaxed_in": "r²SCAN+rVV10", "before_relaxation": {"source": "a calculated one from the Alexandria database", "space_group": "C2/c", "cell": {"a": 13.389, "b": 7.254, "c": 7.279, "beta": 119.25}, "sites": [["La", "8f", 0.1433, 0.1972, 0.1523], ["Pd", "4e", 0, 0.5029, 0.25], ["S", "4e", 0, 0.9711, 0.25], ["S", "8f", 0.2, 0.4972, 0.455]]}}, "notes_on_the_results": {"notes": ["In a separate calculation of its elastic constants at 0 K, a strain lowered the structure's energy, so it came out mechanically unstable. These values are for it undistorted.", "Through its 6 S, La shares edges with 7 La and 1 Pd, and corners with 4 La (La–S–La 102 to 154°) and 4 Pd. Through its 3 S, Pd shares edges with 2 La, and corners with 8 La.", "The formation energy is relative to double hcp La, fcc Pd (ferromagnetic in r²SCAN+rVV10, unlike the real metal; the moments lower that metal by about 10 meV per Pd atom) and orthorhombic S₈.", "No moments survive from a start with parallel spins.", "The band gap is indirect, from a point near k = (0, 0.33, 0) to Γ. At their nearest, the two edges' k-points lie 0.29 Å⁻¹ apart. The least direct gap lies at Γ. Here k is in the reciprocal axes of the conventional cell."]}, "run_times": {"relaxation_and_ground_state": ["The learned potential PET-MAD, first guess at the structure, which DFT may not use (12 atoms): 14 s on 4 vCPUs (AMD EPYC).", "r²SCAN+rVV10 single point (12 atoms, 30 k-points, spin-polarised): 17 s on 4 vCPUs (AMD EPYC).", "r²SCAN+rVV10 single point (12 atoms, 120 k-points): 8 s on 16 vCPUs (AMD EPYC).", "r²SCAN+rVV10 relaxation (12 atoms, 30 k-points, 6 steps): 12 s on 16 vCPUs (AMD EPYC).", "r²SCAN+rVV10 single point with band energies (12 atoms, 30 k-points, bands at 76 k-points): 10 s on 16 vCPUs (AMD EPYC).", "r²SCAN+rVV10 single point with band energies (12 atoms, 30 k-points, bands at 13 k-points): 12 s on 4 vCPUs (AMD EPYC).", "Together these used 11 vCPU-minutes."]}}